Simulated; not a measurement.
{"formula": "Sc2Mg2Ag", "space_group": "I4/mmm", "property": "surface energy and work function", "of": {"face": "(0 0 1)", "termination": "Mg, with Sc at 2.11 Å beneath it as cut"}, "method": {"name": "r²SCAN on a slab", "program": "dft", "known_error": "In our r²SCAN tests, work functions were 0.2 eV too low on average and up to 0.7 (37 faces of 16 crystals), and five elements' mean surface energies within 21% of measurement; compounds' are untested."}, "notes": ["The surface stress is rough: in our test on one face of a metal, it went from 0.8 to 1.9 N/m with the mesh and the thickness.", "The cut breaks 34.3 Mg–Mg (3.04 Å) bonds per nm², for the two new faces together.", "The slab is bare and stoichiometric. A learned potential (PET-OMat) chose its cut and starting positions, from which r²SCAN relaxed it. A reconstruction may have been missed, and no other thickness was tried."], "values": {"surface_energy_J_per_m2": 0.84, "work_function_eV": 3.24, "tensile_surface_stress_averaged_over_directions_N_per_m": 1.2, "outer_atoms_move_out_from_slab_middle_A": {"Mg": -0.02}}, "structure": {"cell": {"a": 3.417, "c": 18.806}, "sites": [["Sc", "4e", 0, 0, 0.4113], ["Mg", "4e", 0, 0, 0.2007], ["Ag", "2a", 0, 0, 0]], "relaxed_in": "r²SCAN", "starting_structure": "a calculated one from the Alexandria database", "slab": {"atoms": 10, "thickness_A": 18.8, "surface_cell": {"a": 3.42, "b": 3.42, "gamma": 90.0}}}, "ground_state": {"method": "r²SCAN", "program": "dft", "energy_above_hull_meV_per_atom": 17, "magnetic_order": "none"}, "run_times": {"this_property": ["The learned potential PET-OMat, first guess at the structure, which DFT may not use (5 atoms): 10 s on 4 vCPUs (Intel Xeon).", "The learned potential PET-OMat, screening and relaxations of candidate slabs, 3 runs (at most 112 atoms): from 30 s (1 face) to 2.4 min (14 faces) on 16 vCPUs, summing to 3.5 min.", "r²SCAN relaxation in a fixed cell (10 atoms, 121 k-points, cell with vacuum, 3 steps): 15 s on 4 vCPUs (Intel Xeon 6975P-C).", "r²SCAN relaxation in a fixed cell, 5 runs (cell with vacuum): from 49 s (25 atoms, 44 k-points, 4 steps) to 2.9 min (25 atoms, 44 k-points, 5 steps) on 16 vCPUs, summing to 9.0 min.", "r²SCAN single point, 4 runs: from 27 s (10 atoms, 256 k-points, cell with vacuum) to 97 s (5 atoms, 1,760 k-points) on 4 vCPUs (Intel Xeon), summing to 4.4 min.", "r²SCAN single point, 7 runs: from 29 s (10 atoms, 1,056 k-points) to 2.2 min (25 atoms, 96 k-points, cell with vacuum) on 16 vCPUs, summing to 9.4 min.", "Together these used 6.2 vCPU-hours.", "These runs were for 6 cuts of its faces together."]}}